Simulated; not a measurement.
{"formula": "Li2Cr3NbO8", "space_group": "P6_3mc", "property": "effective masses", "method": {"name": "r²SCAN+U without spin–orbit coupling or phonons, as the bare bands' conductivity masses, averaged over each edge's carriers at 300 K", "program": "The DFT code and BoltzTraP2 26.3.1"}, "notes": ["A carrier's mass is the harmonic mean over directions.", "The distance to the next band is the least at one k-point, among the states within 0.1 eV of the edge.", "The masses are averaged over magnetic domains.", "The moments are held in their order, which a real crystal may have lost at 300 K. Another order, even of nearly the same energy, can halve or double a heavy mass.", "Values are capped at 50 mₑ. A heavier mass is only rough, and the interpolation's noise can make it far too light.", "These masses can depend strongly on the U, and with the same U two codes differed by a quarter in one of our tests. Real carriers in such a crystal may hop as small polarons, which are left out.", "The remaining notes are on the crystal's structure and ground state.", "In our tests on oxides, the gap in r²SCAN with a U missed measured ones by 0.5 eV on average, and was about as often too wide as too narrow.", "r²SCAN+U can choose the wrong magnetic order, or give one to a crystal that really has none."], "caution": "Some of these results are doubtful; see the notes after them.", "values": {"electron_mass_mₑ": 8.7, "electron_masses_by_direction_mₑ": {"in the ab plane": 21, "along c": 4.0}, "electron_density_of_states_mass_mₑ": 10, "effective_density_of_conduction_states_at_300_K_per_cm3": 7.9e+20, "distance_to_the_next_conduction_band_of_its_spin_eV": 0.0, "hole_mass_mₑ": 14, "hole_masses_by_direction_mₑ": {"in the ab plane": 9.3, "along c": "over 50"}, "hole_density_of_states_mass_mₑ": 17, "effective_density_of_valence_states_at_300_K_per_cm3": 1.8e+21, "distance_to_the_next_valence_band_of_its_spin_eV": 0.0}, "structure": {"cell": {"a": 5.861, "c": 9.502}, "sites": [["Li", "2a", 0, 0, 0], ["Li", "2b", "1/3", "2/3", 0.0908], ["Cr", "6c", 0.1708, 0.8292, 0.7773], ["Nb", "2b", "1/3", "2/3", 0.4998], ["O", "2a", 0, 0, 0.1848], ["O", "2b", "1/3", "2/3", 0.8864], ["O", "6c", 0.1666, 0.8334, 0.3983], ["O", "6c", 0.4808, 0.5192, 0.6512]], "relaxed_in": "r²SCAN+U (U = 1 eV on Cr)", "starting_structure": "a calculated one from the Materials Project"}, "ground_state": {"method": "r²SCAN+U", "program": "dft", "energy_above_hull_meV_per_atom": 4, "magnetic_order": "antiferromagnetic"}, "notes_on_the_results": {"notes": ["Holes: 9.33 mₑ in the ab plane and 190 along c, with a harmonic mean of 13.7. Their density-of-states mass, with all bands and valleys, is 17.4 mₑ. At the edge's own wavevector, the next band of its spin lies 0.03 eV lower. Among the states within 0.1 eV of the edge, that vertical distance falls to zero.", "The magnetic cell is twice as large as the crystal's primitive cell. That folds the bands, so the next band can be the same one, brought from another wavevector.", "The remaining notes are on the crystal's structure and ground state.", "Learned potentials relaxed some other structures of this formula and put them higher, and DFT didn't calculate them, so one may still be lower.", "A non-collinear magnetic order, of which none was calculated, is likely to be lower.", "In its magnetic order, a distortion strains the crystal by up to 0.3% and shifts atoms by up to 0.01 Å, which is averaged out in the structure that is given."], "on_the_method": {"known_error": "We have no test on magnets or on bands as narrow as its electrons' and holes', whose masses depend strongly on the functional and the U, and whose real carriers often hop as small polarons."}}, "run_times": {"this_property": ["r²SCAN+U single point with band energies, 8 runs (56 atoms, 72 k-points, spin-polarised): from 27 s (bands at 2 k-points) to 9.9 min (bands at 153 k-points) on 16 vCPUs, summing to 43 min.", "BoltzTraP2, band interpolation and Boltzmann transport (56 atoms, 36 bands, 276 irreducible k-points): 5 s on 4 vCPUs (Intel Xeon).", "Together these used 12 vCPU-hours."]}}